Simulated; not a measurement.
{"material": "amorphous SiO₂/largely crystalline HfO₂ with an oxide layer of 75% Sr and 25% Ho", "family": "dipole layers between amorphous silica and largely crystalline hafnia", "design": {"dopant": "Sr", "codopant": "Ho", "share": 25}, "added_cations_1e14_per_cm2": {"Ho": 1.81, "Sr": 5.44}, "method": "Learned potentials made this structure. NEP89 quenched the two films, and PET-MAD relaxed them, and then, with every mass set to 25 u, melted the middle of the stack at 5000 K, held it at 3200 K for 4.5 ps, cooled it to 1400 K in 9 ps and then to 100 K, and relaxed it. r²SCAN in our DFT code at 500 eV (PAW, Γ point, dipole correction) then relaxed it for up to 12 steps, towards 0.12 eV/Å. Atoms tagged 0 stayed where the potentials put them, and those tagged 2 moved as one body. The undoped stacks' and crystalline oxides' values were calculated beforehand in our DFT code, with the same PAW files. A threshold shift is the vacuum step of a blank, which is the same stack with a layer of HfO₂, less this stack's. The learned potential is poor for open 4f shells, so it melted Y in place of Ho, and only the DFT relaxation tells the two apart. There Ho is trivalent, with its 4f electrons held in the core, so their levels are left out of the gap.", "check_against_measurements": "This method missed its check: for six elements, differences between mean shifts were 0.32 V off, where 0.25 was allowed and predicting no change gives 0.44. That supports a large change's direction, and not its size. The other quantities are unchecked. No measured shift was compared for Ho. Measured with Sr alone, in other stacks: the most negative of five caps of unknown dose (Kirsch et al., Applied Physics Letters, 2008), whose shifts were 0.25 to 0.6 V in size (Sivasubramani et al., VLSI Symposium 2007).", "limits": "There is no silicon channel, gate metal or fixed charge, and the layer was put at the interface by hand. The potentials have no explicit long-range electrostatics. PET-MAD's energies favour large dipoles more than r²SCAN's do, so it probably exaggerates differences between layers. The slab's free faces can set its gap. The melt's height is fixed by an assumed volume for each oxide, which the added thickness mostly repeats.", "note": "This is one small glass. Its step scatters from glass to glass by 0.6 to 1.2 V, depending on the layer, so only the mean of many is a prediction. A state's shares are as our DFT code divides it among the atoms, and another division would give other shares.", "caution": "Some of these results are doubtful; see the notes after them.", "zero_of_the_shifts": "The blank only adds HfO₂ to HfO₂, which should shift nothing, yet its vacuum step lies 0.26 ± 0.05 V from that of the stack with no layer, for an unknown cause. So the zero of these shifts is unsure by about that much, and those from the blank were mostly more negative than the measured ones.", "threshold_shift_of_all_cells_V": {"mean": -0.954, "standard_error": 0.081, "cells": 128, "mean_from_the_stack_with_no_layer": -0.689}, "r2SCAN": {"vacuum_step_hafnia_less_silica_eV": -0.836, "slab_gap_eV": 4.217, "highest_filled_state_shares": {"O": 0.94, "Si": 0.0, "Hf": 0.05, "Sr": 0.01, "Ho": 0.0}, "lowest_empty_state_shares": {"O": 0.5, "Si": 0.0, "Hf": 0.48, "Sr": 0.01, "Ho": 0.0}, "threshold_shift_V": -0.171, "largest_force_left_eV_per_angstrom": 0.113, "dopants": {"Ho": {"effective_coordination_number": 5.73, "oxygen_bond_angstrom": 2.267, "share_of_its_oxygens_on_Si": 0.27, "share_of_its_oxygens_on_Hf": 0.73}, "Sr": {"effective_coordination_number": 5.01, "oxygen_bond_angstrom": 2.531, "share_of_its_oxygens_on_Si": 0.79, "share_of_its_oxygens_on_Hf": 0.29}}, "Si_O_Si_bridges": 42, "oxygens_on_one_Si": 12, "O_O_bonds": 0}, "structure_from_the_learned_potentials": {"cell_angstrom": [10.5, 10.5, 29.0], "elements": "O Si O Si O O O O O O Si O Si O O O O Si O Si O O O Si O O Si O O O O Si Si Si O O Si O Si O O O O O O O Si Si Si O Si O Si Si O Si O O O O Si O Si Si O O O O O O Si O O Hf O O Hf Hf Hf Hf O Hf O O Hf O Hf Hf Hf Hf O Hf O O O Hf O O Hf Hf O O O O O O O O O O O Hf Hf O O O O O Hf O Hf Hf O Hf Hf O O O Hf O O O O O O O Hf O O O O O O O O Sr O O O Sr O Sr Sr O Sr Ho O O Ho O Sr", "tags": "01110011101001001010010001100110000011100011000111010000011110111111101121121222211212222111122112211222212212121121222121121112222112111112121111111111111111111", "positions_angstrom": [[3.092, 1.121, 7.509], [10.206, 10.092, 9.972], [5.294, 5.661, 9.807], [5.84, 8.948, 10.676], [2.183, 6.984, 5.717], [3.866, 6.94, 7.758], [1.863, 2.291, 9.423], [9.827, 8.544, 9.398], [4.088, 2.924, 10.628], [9.058, 6.115, 8.427], [5.512, 2.244, 11.04], [5.565, 9.463, 7.35], [1.804, 0.98, 8.474], [1.987, 6.709, 12.31], [3.583, 2.873, 5.694], [0.832, 9.074, 6.356], [6.582, 9.898, 11.81], [8.568, 6.41, 6.916], [1.32, 10.265, 9.505], [7.041, 9.083, 7.912], [3.903, 4.361, 7.992], [3.778, 7.458, 15.792], [1.005, 6.893, 8.029], [4.42, 4.039, 6.477], [9.868, 6.897, 6.027], [6.076, 7.515, 11.471], [7.415, 9.891, 15.018], [9.535, 0.22, 5.348], [8.294, 2.97, 7.977], [7.57, 8.61, 14.068], [4.382, 9.323, 10.306], [8.001, 0.454, 5.88], [0.483, 0.132, 6.082], [3.167, 1.306, 5.903], [6.786, 10.088, 5.143], [8.024, 4.979, 6.294], [1.69, 5.744, 11.052], [5.192, 5.39, 12.646], [7.976, 3.918, 11.824], [7.524, 7.674, 7.158], [7.779, 2.079, 5.702], [0.487, 0.898, 7.529], [6.993, 8.903, 9.499], [7.515, 5.425, 11.352], [7.997, 10.326, 7.41], [5.934, 3.531, 6.684], [3.774, 6.914, 6.114], [8.176, 2.132, 9.419], [2.434, 2.718, 10.907], [1.976, 1.656, 12.0], [7.532, 3.424, 6.626], [10.068, 6.986, 13.39], [3.947, 5.738, 8.865], [5.308, 9.598, 5.753], [4.627, 8.132, 5.402], [0.841, 7.464, 6.505], [4.285, 0.281, 5.336], [4.928, 1.223, 12.183], [6.499, 9.313, 16.273], [9.149, 0.801, 9.546], [5.591, 10.472, 13.006], [4.343, 5.45, 5.649], [10.282, 6.97, 9.1], [5.898, 5.894, 11.316], [6.561, 1.826, 9.814], [0.222, 6.249, 10.473], [1.746, 4.157, 11.335], [2.76, 6.02, 9.894], [10.202, 9.993, 11.564], [1.712, 0.873, 5.271], [1.126, 7.292, 13.633], [4.467, 9.456, 13.528], [3.751, 3.1, 21.851], [8.447, 3.192, 19.524], [0.468, 10.457, 18.984], [8.951, 8.346, 23.805], [3.738, 6.426, 19.535], [10.248, 3.095, 23.433], [2.337, 8.348, 22.332], [5.0, 3.096, 23.435], [6.472, 10.096, 22.043], [6.188, 5.298, 17.818], [9.99, 2.54, 18.322], [9.0, 6.595, 21.848], [1.375, 8.654, 18.36], [8.951, 1.348, 23.805], [10.248, 6.595, 23.433], [10.249, 10.095, 23.434], [7.585, 1.346, 22.33], [0.915, 3.929, 18.498], [2.16, 6.712, 18.134], [3.812, 3.329, 19.656], [7.038, 3.516, 18.182], [9.0, 10.094, 21.848], [3.702, 8.348, 23.809], [2.802, 5.848, 16.291], [3.122, 1.422, 20.203], [3.702, 4.852, 23.809], [2.336, 4.849, 22.334], [6.722, 8.765, 18.189], [0.71, 1.873, 15.421], [0.892, 4.846, 23.856], [3.702, 1.349, 23.808], [8.951, 4.847, 23.806], [1.223, 6.598, 22.044], [8.778, 3.789, 13.197], [9.002, 3.096, 21.847], [6.145, 8.345, 23.853], [10.263, 8.036, 19.51], [6.473, 3.095, 22.044], [1.412, 6.332, 14.908], [4.999, 10.095, 23.434], [2.458, 2.591, 15.994], [9.962, 4.953, 19.336], [6.144, 1.345, 23.856], [6.341, 5.263, 15.89], [1.222, 3.096, 22.046], [1.223, 10.098, 22.045], [7.586, 4.846, 22.33], [8.419, 9.933, 18.018], [2.335, 1.347, 22.334], [8.843, 6.6, 19.718], [2.772, 8.352, 20.155], [7.585, 8.346, 22.33], [3.82, 10.128, 19.683], [5.655, 10.115, 19.156], [8.11, 1.31, 20.194], [3.751, 10.097, 21.85], [4.999, 6.595, 23.434], [6.472, 6.595, 22.043], [3.751, 6.599, 21.849], [5.0, 4.848, 20.056], [7.731, 6.754, 18.027], [0.893, 8.346, 23.857], [7.672, 4.957, 20.283], [4.089, 4.997, 17.828], [9.234, 9.998, 19.797], [1.039, 4.509, 16.68], [2.333, 4.617, 20.059], [0.893, 1.345, 23.857], [1.66, 8.801, 13.823], [6.144, 4.845, 23.855], [8.782, 0.223, 15.225], [3.599, 1.166, 15.46], [0.893, 9.238, 16.55], [10.214, 1.466, 13.196], [6.488, 0.567, 14.218], [6.509, 3.146, 11.983], [2.596, 2.746, 18.035], [2.56, 9.755, 11.753], [7.762, 8.413, 20.173], [5.614, 7.208, 14.314], [5.518, 3.455, 14.338], [8.726, 3.116, 10.609], [8.606, 8.093, 11.992], [10.13, 0.549, 16.859], [3.383, 4.17, 15.226], [5.264, 7.285, 18.641], [3.013, 9.517, 15.505], [3.082, 9.723, 17.899], [9.674, 5.273, 15.036]]}, "structure_after_r2SCAN": {"cell_angstrom": [10.5, 10.5, 29.0], "elements": "O Si O Si O O O O O O Si O Si O O O O Si O Si O O O Si O O Si O O O O Si Si Si O O Si O Si O O O O O O O Si Si Si O Si O Si Si O Si O O O O Si O Si Si O O O O O O Si O O Hf O O Hf Hf Hf Hf O Hf O O Hf O Hf Hf Hf Hf O Hf O O O Hf O O Hf Hf O O O O O O O O O O O Hf Hf O O O O O Hf O Hf Hf O Hf Hf O O O Hf O O O O O O O Hf O O O O O O O O Sr O O O Sr O Sr Sr O Sr Ho O O Ho O Sr", "tags": "01110011101001001010010001100110000011100011000111010000011110111111101121121222211212222111122112211222212212121121222121121112222112111112121111111111111111111", "positions_angstrom": [[3.092, 1.121, 7.509], [10.25, 10.07, 9.962], [5.305, 5.669, 9.787], [5.908, 8.888, 10.67], [2.183, 6.984, 5.717], [3.866, 6.94, 7.758], [1.867, 2.287, 9.424], [9.862, 8.524, 9.399], [4.127, 2.89, 10.601], [9.058, 6.115, 8.427], [5.553, 2.208, 11.004], [5.565, 9.463, 7.35], [1.804, 0.98, 8.474], [2.031, 6.672, 12.298], [3.583, 2.873, 5.694], [0.832, 9.074, 6.356], [6.664, 9.87, 11.755], [8.568, 6.41, 6.916], [1.36, 10.245, 9.483], [7.041, 9.083, 7.912], [3.903, 4.361, 7.992], [3.939, 7.405, 15.647], [1.005, 6.893, 8.029], [4.42, 4.039, 6.477], [9.868, 6.897, 6.027], [6.193, 7.467, 11.459], [7.587, 9.888, 14.924], [9.535, 0.22, 5.348], [8.294, 2.97, 7.977], [7.722, 8.621, 13.958], [4.438, 9.207, 10.295], [8.001, 0.454, 5.88], [0.483, 0.132, 6.082], [3.167, 1.306, 5.903], [6.786, 10.088, 5.143], [8.024, 4.979, 6.294], [1.706, 5.715, 11.05], [5.303, 5.345, 12.622], [8.028, 3.872, 11.783], [7.524, 7.674, 7.158], [7.779, 2.079, 5.702], [0.487, 0.898, 7.529], [7.045, 8.867, 9.483], [7.571, 5.356, 11.249], [7.997, 10.326, 7.41], [5.934, 3.531, 6.684], [3.774, 6.914, 6.114], [8.213, 2.095, 9.398], [2.478, 2.699, 10.898], [2.05, 1.623, 11.985], [7.532, 3.424, 6.626], [10.144, 6.995, 13.399], [3.947, 5.738, 8.865], [5.308, 9.598, 5.753], [4.627, 8.132, 5.402], [0.841, 7.464, 6.505], [4.285, 0.281, 5.336], [4.993, 1.164, 12.13], [6.691, 9.286, 16.172], [9.188, 0.764, 9.523], [5.703, 10.448, 12.964], [4.343, 5.45, 5.649], [10.292, 6.947, 9.101], [5.967, 5.855, 11.278], [6.599, 1.793, 9.772], [0.234, 6.218, 10.471], [1.782, 4.129, 11.334], [2.753, 6.001, 9.878], [10.268, 9.968, 11.55], [1.712, 0.873, 5.271], [1.207, 7.284, 13.631], [4.612, 9.409, 13.498], [4.038, 3.025, 21.677], [8.708, 3.1, 19.356], [0.733, 10.386, 18.854], [9.238, 8.271, 23.632], [3.981, 6.349, 19.374], [10.535, 3.02, 23.26], [2.624, 8.273, 22.159], [5.287, 3.021, 23.261], [6.759, 10.021, 21.87], [6.455, 5.232, 17.754], [10.244, 2.423, 18.171], [9.288, 6.52, 21.674], [1.635, 8.584, 18.231], [9.238, 1.273, 23.632], [10.535, 6.52, 23.26], [10.536, 10.02, 23.261], [7.872, 1.271, 22.156], [1.164, 3.812, 18.35], [2.389, 6.634, 17.999], [4.083, 3.252, 19.472], [7.305, 3.415, 18.013], [9.287, 10.019, 21.674], [3.989, 8.274, 23.635], [2.985, 5.79, 16.15], [3.41, 1.346, 20.015], [3.989, 4.777, 23.636], [2.623, 4.774, 22.16], [6.984, 8.686, 18.056], [0.934, 1.73, 15.294], [1.18, 4.771, 23.682], [3.989, 1.274, 23.634], [9.239, 4.772, 23.632], [1.51, 6.523, 21.871], [8.807, 3.782, 13.173], [9.289, 3.021, 21.673], [6.432, 8.27, 23.68], [10.528, 7.959, 19.361], [6.76, 3.02, 21.871], [1.494, 6.33, 14.908], [5.286, 10.02, 23.261], [2.662, 2.529, 15.821], [10.233, 4.858, 19.186], [6.431, 1.27, 23.682], [6.621, 5.214, 15.81], [1.51, 3.021, 21.872], [1.51, 10.023, 21.872], [7.873, 4.771, 22.156], [8.687, 9.832, 17.861], [2.622, 1.272, 22.16], [9.127, 6.515, 19.552], [3.045, 8.278, 19.988], [7.872, 8.271, 22.157], [4.102, 10.054, 19.514], [5.94, 10.046, 19.024], [8.371, 1.23, 20.027], [4.038, 10.022, 21.676], [5.286, 6.52, 23.26], [6.759, 6.52, 21.869], [4.039, 6.524, 21.676], [5.292, 4.767, 19.852], [8.024, 6.681, 17.856], [1.181, 8.271, 23.684], [7.929, 4.89, 20.09], [4.337, 4.953, 17.665], [9.497, 9.911, 19.64], [1.236, 4.388, 16.539], [2.611, 4.534, 19.893], [1.181, 1.27, 23.684], [1.781, 8.782, 13.783], [6.431, 4.77, 23.682], [8.954, 0.218, 15.132], [3.835, 1.121, 15.327], [1.117, 9.175, 16.441], [10.286, 1.426, 13.156], [6.644, 0.562, 14.135], [6.568, 3.092, 11.94], [2.866, 2.675, 17.854], [2.65, 9.732, 11.734], [8.028, 8.325, 20.009], [5.819, 7.158, 14.265], [5.741, 3.39, 14.326], [8.793, 3.051, 10.594], [8.715, 8.034, 11.92], [10.363, 0.454, 16.736], [3.572, 4.129, 15.077], [5.535, 7.201, 18.508], [3.2, 9.474, 15.41], [3.347, 9.644, 17.738], [9.693, 5.308, 15.053]]}, "notes_on_the_results": {"known_limit": "Where our DFT code holds a lanthanide's 4f shell in the core, it uses pslibrary's PAW files with an added f projector. That projector was set by agreement with VASP, so a repeat in VASP isn't wholly independent. "}, "run_times": ["melt and quench of 2 cells with the learned potential PET-MAD, 64 runs (161 atoms): 2,515 to 6,656 s each on 4 vCPUs (AMD EPYC, Intel Xeon).", "r²SCAN relaxation in our DFT code, 128 runs (161 atoms): 128 to 1,848 s each on 16 vCPUs (AMD EPYC, Intel Xeon).", "HSE06 single point in our DFT code, 4 runs (161 atoms): 502 to 836 s each on 16 vCPUs (AMD EPYC, Intel Xeon)."]}